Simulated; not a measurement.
{"formula": "Nb2VRh9", "space_group": "P4/mmm", "property": "orbital make-up of the electronic states", "method": {"name": "r²SCAN, with Löwdin's projections of the states", "program": "our DFT code", "known_error": "In our tests on 61 crystals, our DFT code and VASP agreed within 0.05 eV on a centre and 1 point on a share nine times in ten, but another choice of orbitals often changes a share by 10 to 60% of itself, and typically moves a centre by 0.1 eV, or by 0.3 for an early metal's d and 0.7 for a metal's p."}, "notes": ["Our DFT code projects the states on free atoms' orbitals, made orthogonal by Löwdin's method, and our own script averages over energy, so counts and shares are approximate.", "A shell's centre is the mean energy of the middle 80% of its filled states, over all its element's atoms, and its marks are the means around their 10% and 90% points. Its count includes its share of the bonds, so a formally empty shell has one too.", "Energies are from the Fermi level, and states are counted down to −12 eV, or −17 for Nb 4d and V 3d. A shell may have gaps between its marks, so its centre is a mean and needn't be a level. Weight in a distant band can pull a mark far out, and the centre too.", "Densities of states are of both spins, and are converged to about 5%, except beside narrow peaks and in dips. Those at the Fermi level are averaged over about 0.1 eV, so beside a steep edge they take in its tail.", "The rest of the states lies in shells that aren't named, such as most elements' outer s, or in no orbital, as between the atoms. Most metals' empty p shells aren't projected on, so their neighbours' counts and shares take in part of that weight."], "values": {"filled_shells": {"Nb 4d": {"electrons_per_atom": 4.0, "centre_eV": -3.31, "lower_mark_eV": -5.5, "upper_mark_eV": -0.9}, "V 3d": {"electrons_per_atom": 3.7, "centre_eV": -2.4, "lower_mark_eV": -5.0, "upper_mark_eV": -0.6}, "Rh 4d": {"electrons_per_atom": 8.2, "centre_eV": -3.11, "lower_mark_eV": -5.3, "upper_mark_eV": -1.0}}, "states_at_the_fermi_level_per_eV_per_atom": 0.49, "mean_states_per_eV_per_atom_in_ranges_from_the_fermi_level": {"−1.5 to 0 eV": 1.01, "−0.3 to 0 eV": 0.56, "0 to 0.3 eV": 0.53, "0 to 1.5 eV": 0.93}, "shares_at_the_fermi_level_percent": {"Rh 4d": 72, "V 3d": 8, "Nb 4d": 8, "the rest": 11}, "states_at_the_fermi_level_per_eV_per_atom_of_its_element": {"Nb 4d": 0.24, "V 3d": 0.5, "Rh 4d": 0.47}}, "structure": {"cell": {"a": 3.837, "c": 11.503}, "sites": [["Nb", "2g", 0, 0, 0.331], ["V", "1a", 0, 0, 0], ["Rh", "1c", 0.5, 0.5, 0], ["Rh", "2e", 0, 0.5, 0.5], ["Rh", "2h", 0.5, 0.5, 0.3311], ["Rh", "4i", 0, 0.5, 0.1605]], "relaxed_in": "r²SCAN", "starting_structure": "a calculated one from the Alexandria database"}, "ground_state": {"method": "r²SCAN", "program": "our DFT code", "energy_above_hull_meV_per_atom": 12, "magnetic_order": "none"}, "notes_on_the_results": {"notes": ["Within 1.5 eV of the Fermi level the density of states, per eV and atom and averaged over about 0.1 eV, is highest (1.63) at +0.95 eV. Within 1.5 eV of the Fermi level it is lowest (0.49) at +0.05 eV."]}, "run_times": {"this_property": ["Our DFT code, r²SCAN single point with density of states (12 atoms, 243 k-points, 1,734-point k-mesh for the density of states): 20 s on 16 vCPUs (AMD EPYC)."]}}